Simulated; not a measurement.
{"formula": "C3H8CuN2O4", "space_group": "P2_1/c", "property": "magnetic ground state among collinear orders", "method": {"name": "r²SCAN+rVV10", "program": "dft", "known_error": "On insulators without a U in our tests, it told rightly whether a magnet has a net moment or is an antiferromagnet in 124 of 135, missed measured ordered moments by 0.4 μB on average, and gave an order to 9 of 22 that really have none. Its competing phases and elements may have used any of our builds. Put on one zero, their energies agreed within 0.13 meV per atom in nine of ten, but about one magnetic run in fifty ended in another state."}, "notes": ["The moments are spins alone, and a site's is that within a sphere whose radius is about 0.4 of its atom's shortest bond.", "A label such as N2 counts that element's sites, in the structure's order.", "Without a U, the gap in r²SCAN+rVV10 of a compound with moments on an open d shell can be several times too narrow."], "caution": "Some of these results are doubtful; see the notes after them.", "structure": {"cell": {"a": 8.67, "b": 7.92, "c": 9.18, "beta": 105.26}, "sites": [["N", "4e", 0.1702, 0.1148, 0.1694], ["N", "4e", 0.2052, 0.6176, 0.3254], ["H", "4e", 0.1791, 0.7425, 0.3306], ["H", "4e", 0.1964, 0.5638, 0.4241], ["H", "4e", 0.332, 0.0938, 0.5585], ["H", "4e", 0.3365, 0.5706, 0.9295], ["H", "4e", 0.349, 0.7175, 0.639], ["H", "4e", 0.3995, 0.0384, 0.8312], ["H", "4e", 0.4533, 0.6655, 0.4042], ["H", "4e", 0.4828, 0.1494, 0.334], ["Cu", "4e", 0.0309, 0.5238, 0.1646], ["C", "4e", 0.2999, 0.5391, 0.0323], ["C", "4e", 0.3705, 0.5956, 0.3137], ["C", "4e", 0.3897, 0.6516, 0.1613], ["O", "4e", 0.0955, 0.522, 0.6862], ["O", "4e", 0.1329, 0.5621, 0.0042], ["O", "4e", 0.1556, 0.2404, 0.2464], ["O", "4e", 0.2534, 0.1147, 0.0795]], "relaxed_in": "r²SCAN+rVV10", "starting_structure": "a measured one from the Crystallography Open Database"}, "values": {"magnetic_order": "antiferromagnetic", "kind_of_order_is_decided_in_this_method": true, "net_moment_μB_per_formula_unit": 0.0, "site_moments_μB": {"N2": [0.03, -0.03], "Cu": [0.63, -0.63], "O1": [0.05, -0.05]}, "list_of_orders": [{"order": "spins opposed in all of the Cu–Cu pairs at 2.89 Å, none at 4.37 Å and all at 8.65 Å", "energy_meV_per_magnetic_atom": -16.9}, {"order": "the ground state's order (spins opposed in all of the Cu–Cu pairs at 2.89 Å, none at 4.37 Å and none at 8.65 Å)", "energy_meV_per_magnetic_atom": -16.9}, {"order": "spins opposed in all of the Cu–Cu pairs at 2.89 Å, half at 4.37 Å and all at 8.65 Å", "energy_meV_per_magnetic_atom": -16.8}, {"order": "spins opposed in all of the Cu–Cu pairs at 2.89 Å, half at 4.37 Å and none at 8.65 Å", "energy_meV_per_magnetic_atom": -16.7}, {"order": "parallel spins", "energy_meV_per_magnetic_atom": 0}]}, "ground_state": {"method": "r²SCAN+rVV10", "program": "dft", "energy_above_hull_meV_per_atom": 406}, "notes_on_the_results": {"notes": ["By their coarse meshes of k-points, the list's energies can be several meV off.", "Spins are opposed in all of the Cu–Cu pairs at 2.95 Å. The spins form alternating (101) layers, 2.7 Å apart.", "This is the lowest state found from 14 collinear starts. The list's distances and energies, per Cu, are from rougher runs with fewer k-points, on the structure relaxed from parallel spins. With the two compared states relaxed and with the full k-points, this state lies 27 meV per Cu below parallel spins. The list leaves out further states, from −16.7 up."]}}